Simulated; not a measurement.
{"formula": "Rb3Ag2CaCl9", "space_group": "P-3m1", "property": "electric field gradients and quadrupole couplings", "method": {"name": "r²SCAN+rVV10", "program": "dft", "known_error": "In our tests on 74 crystals, 83 quadrupole couplings of various elements lay typically 10% from the measured ones, and within 25% four times in five, though small ones can be far off."}, "notes": ["The gradients are for atoms at rest. Vzz is the tensor's principal value of largest size. A coupling is the size of eQVzz/h, for the isotope's tabulated quadrupole moment Q (Stone, IAEA, INDC(NDS)-0833, 2021). A site's number counts its element's sites in the structure's order."], "caution": "Some of these results are doubtful; see the notes after them.", "values": {"sites": {"Rb1": {"Vzz_1e21_V_per_m2": -0.39, "asymmetry": 0.0, "isotope": "87Rb", "quadrupole_coupling_size_MHz": 1.26, "highest_NQR_line_MHz": 0.628}, "Rb2": {"Vzz_1e21_V_per_m2": 0.29, "asymmetry": 0.0, "isotope": "87Rb", "quadrupole_coupling_size_MHz": 0.932, "highest_NQR_line_MHz": 0.466}, "Ag": {"Vzz_1e21_V_per_m2": -0.54, "asymmetry": 0.0}, "Ca": {"Vzz_1e21_V_per_m2": -0.6, "asymmetry": 0.0, "isotope": "43Ca", "quadrupole_coupling_size_MHz": 0.596, "highest_NQR_line_MHz": 0.128}, "Cl1": {"Vzz_1e21_V_per_m2": 23.6, "asymmetry": 0.01, "Vzz_axis": "towards a neighbouring Ag", "isotope": "35Cl", "quadrupole_coupling_size_MHz": 46.5, "highest_NQR_line_MHz": 23.3}, "Cl2": {"Vzz_1e21_V_per_m2": 9.64, "asymmetry": 0.02, "Vzz_axis": "along its bonds to Ag and Ca", "isotope": "35Cl", "quadrupole_coupling_size_MHz": 19.0, "highest_NQR_line_MHz": 9.52}}}, "structure": {"cell": {"a": 7.267, "c": 8.953}, "sites": [["Rb", "1a", 0, 0, 0], ["Rb", "2d", "1/3", "2/3", 0.3341], ["Ag", "2d", "1/3", "2/3", 0.8439], ["Ca", "1b", 0, 0, 0.5], ["Cl", "3e", 0.5, 0, 0], ["Cl", "6i", 0.1697, 0.8303, 0.6752]], "relaxed_in": "r²SCAN+rVV10", "starting_structure": "a calculated one from the Alexandria database"}, "ground_state": {"method": "r²SCAN+rVV10", "program": "dft", "energy_above_hull_meV_per_atom": 49, "magnetic_order": "none"}, "notes_on_the_results": {"notes": ["By Löwdin's projections, Cl1's p orbital along the axis of Vzz holds 1.61 electrons, and the two across it 1.97 each on average; Cl2's p orbital along the axis of Vzz holds 1.76 electrons, and the two across it 1.93 each on average. These counts move charge from anions to cations, so they compare only between sites with like neighbours, and to about 0.03 electron. In our tests such counts followed large changes of a gradient, but not always those of about 10%.", "At Rb1, Rb2, Ag and Ca, a coarser mesh of k-points may change the gradient by up to a quarter, or by 0.04 × 10²¹ V/m² where it is small.", "The remaining notes are on the crystal's structure and ground state.", "The ground state's Fermi level lies about 0.2 eV below a gap of about 4.1 eV, with 2 holes between them for every 15 atoms.", "By the formula's charges, there are holes on its Ag or its anions, which r²SCAN+rVV10 may spread too far. So the real crystal may have moments or a gap, as most other salts with such holes do in our calculations."]}, "run_times": {"this_property": ["r²SCAN+rVV10 single point with electric field gradients, 2 runs (15 atoms): 12 s (288 k-points) and 20 s (525 k-points) on 16 vCPUs (Intel Xeon).", "r²SCAN+rVV10 single point (15 atoms, 288 k-points): 16 s on 16 vCPUs (Intel Xeon).", "Together these used 13 vCPU-minutes."]}}